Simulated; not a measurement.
{"formula": "CaAlSi2", "space_group": "Pnma", "property": "orbital make-up of the electronic states", "method": {"name": "r²SCAN, with Löwdin's projections of the states", "program": "our DFT code", "known_error": "In our tests on 61 crystals, our DFT code and VASP agreed within 0.05 eV on a centre and 1 point on a share nine times in ten, but another choice of orbitals often changes a share by 10 to 60% of itself, and typically moves a centre by 0.1 eV, or by 0.3 for an early metal's d and 0.7 for a metal's p."}, "notes": ["Our DFT code projects the states on free atoms' orbitals, made orthogonal by Löwdin's method, and our own script averages over energy, so counts and shares are approximate.", "A shell's centre is the mean energy of the middle 80% of its filled states, over all its element's atoms, and its marks are the means around their 10% and 90% points. Its count includes its share of the bonds, so a formally empty shell has one too.", "Energies are from the Fermi level, and states are counted down to −17 eV. A shell may have gaps between its marks, so its centre is a mean and needn't be a level. Weight in a distant band can pull a mark far out, and the centre too.", "Densities of states are of both spins, and are converged to about 5%, except beside narrow peaks and in dips. Those at the Fermi level are averaged over about 0.1 eV, so beside a steep edge they take in its tail.", "The rest of the states lies in shells that aren't named, such as most elements' outer s, or in no orbital, as between the atoms. Most metals' empty p shells aren't projected on, so their neighbours' counts and shares take in part of that weight.", "The empty d shell of Ca is projected on for the shares, and not for the counts.", "The d shell of Ca is wide enough to take in part of the neighbours' states, so its weight at the Fermi level can be too high."], "caution": "The crystal's structure or ground state is in some doubt; see the notes after the results.", "structure": {"cell": {"a": 13.557, "b": 4.266, "c": 10.843}, "sites": [["Ca", "4c", 0.0584, 0.25, 0.2437], ["Ca", "4c", 0.3032, 0.25, 0.4692], ["Al", "4c", 0.059, 0.25, 0.5545], ["Al", "4c", 0.3118, 0.25, 0.1772], ["Si", "4c", 0.0295, 0.25, 0.9694], ["Si", "4c", 0.1052, 0.25, 0.7769], ["Si", "4c", 0.2809, 0.25, 0.751], ["Si", "4c", 0.3712, 0.25, 0.9553]], "relaxed_in": "r²SCAN", "starting_structure": "a calculated one from the Alexandria database"}, "values": {"filled_shells": {"Al 3p": {"electrons_per_atom": 2.1, "centre_eV": -4.95, "lower_mark_eV": -10.4, "upper_mark_eV": -1.2}, "Si 3p": {"electrons_per_atom": 3.2, "centre_eV": -3.97, "lower_mark_eV": -8.0, "upper_mark_eV": -1.2}}, "states_at_the_fermi_level_per_eV_per_atom": 0.37, "mean_states_per_eV_per_atom_in_ranges_from_the_fermi_level": {"−1.5 to 0 eV": 0.29, "−0.3 to 0 eV": 0.37, "0 to 0.3 eV": 0.38, "0 to 1.5 eV": 0.46}, "shares_at_the_fermi_level_percent": {"Si 3p": 33, "Ca 3d": 21, "Al 3p": 13, "the rest": 33}, "states_at_the_fermi_level_per_eV_per_atom_of_its_element": {"Ca 3d": 0.3, "Al 3p": 0.19, "Si 3p": 0.25}}, "ground_state": {"method": "r²SCAN", "program": "our DFT code", "energy_above_hull_meV_per_atom": 123, "magnetic_order": "none"}, "notes_on_the_results": {"notes": ["Within 1.5 eV of the Fermi level the density of states, per eV and atom and averaged over about 0.1 eV, is highest (0.57) at the upper end of that range. Within 1.5 eV of the Fermi level it is lowest (0.22) at −1.10 eV.", "The remaining notes are on the crystal's structure and ground state.", "Another structure of this formula, one from Alexandria in space group P-3m1, lies 98 meV per atom below the crystal."]}, "run_times": {"this_property": ["Our DFT code, r²SCAN single point with density of states, 2 runs (32 atoms, 96 k-points, 480-point k-mesh for the density of states): 1.8 to 2.1 min each on 16 vCPUs (Intel Xeon).", "Of these, the runs added for the analysis of the shells (methods run: r²SCAN) used 29 vCPU-minutes.", "Of these, the runs added for the analysis of the Fermi level (methods run: r²SCAN) used 33 vCPU-minutes.", "A calculation may also rest on runs that weren't added for it."]}}